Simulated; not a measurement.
{"formula": "SrTe", "space_group": "Fm-3m", "property": "the elastic constants, and the bulk, shear and Young's moduli", "method": {"name": "small strains, starting from the crystal as relaxed in SCAN", "program": "VASP 6.6.1", "run_in": "SCAN", "as_run": ["VASP strained the relaxed crystal, in SCAN."], "in_general": "The cell is strained slightly along each independent direction, its atoms are relaxed, and the elastic constants are read from the stresses, in the ground state's own method and magnetic order. The moduli are Hill's means for a dense polycrystal at 0 K. They say how a perfect crystal gives at first, and nothing of when it yields or breaks. Our DFT code, VASP or ABINIT gives the forces and stresses, and our own scripts fit the constants to them. Outside our DFT code they also relax the atoms, and they correct VASP's stress for its cutoff."}, "notes": ["VASP strained the relaxed crystal, in SCAN."], "structure": {"cell": {"a": 6.671}, "sites": [["Sr", "4a", 0, 0, 0], ["Te", "4b", 0.5, 0.5, 0.5]], "relaxed_in": "SCAN", "starting_structure": "a calculated one from the Materials Project"}, "values": {"bulk_modulus_in_GPa": 37, "shear_modulus_in_GPa": 23, "Young's_modulus_in_GPa": 58}, "notes_on_the_results": {"notes": ["Elastic constants in GPa (atoms relaxed under strains of about 1%): C₁₁ = 88.2, C₁₂ = 11.9, C₄₄ = 16.7.", "A polycrystal, by Hill's mean: bulk modulus 37.3 GPa, shear modulus 23.4 GPa, Young's modulus 58.1 GPa, Poisson's ratio 0.24."]}, "run_times": {"this_calculation": ["The learned potential PET-OMat, finite-difference Hessian to precondition DFT's relaxation, 2 runs (2 atoms): 1 s each on 4 vCPUs (Intel Xeon).", "VASP, SCAN relaxation in a fixed cell for the elastic constants, 2 runs (2 atoms, 6×6×6 k-mesh, 1 step): 36 to 94 s each on 4 vCPUs (AMD EPYC).", "Together these used 8.8 vCPU-minutes."]}}